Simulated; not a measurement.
{"formula": "LiBeAs", "space_group": "P4/nmm", "property": "Seebeck coefficient against doping and temperature", "of": {"carriers": "electrons"}, "method": {"name": "Boltzmann equation at a constant relaxation time, on r²SCAN's bands with spin–orbit coupling", "program": "The DFT code and BoltzTraP2 26.3.1", "known_error": "In our only tests with gaps over 1 eV in r²SCAN, on three oxides and TiCoSb, whose gaps reach 2.2 eV, it fell short of all 14 measured coefficients, typically by a third."}, "notes": ["BoltzTraP2 interpolated the bands from 360 k-points that symmetry leaves distinct, and misses further points near the edges by about 1 meV.", "Each mass is that of one parabolic band with as many electrons and the same conductivity or Seebeck coefficient.", "The values without an axis are for grains of all orientations side by side.", "While one sign of carrier conducts, the coefficient depends on how the relaxation time changes with energy, and not on its length. The second set of values has scattering in proportion to the density of states, which in doped crystals missed measurements by more, nearly always falling short, and sometimes had the wrong sign.", "Doping only moves the Fermi level in the static crystal's bands, which is crude at 10²¹ per cm³. Phonon drag and polarons are left out, and whether the crystal can be so doped or so heated isn't calculated.", "The remaining notes are on the crystal's structure and ground state.", "The gap in r²SCAN is typically 20 to 30% too narrow, by our tests."], "caution": "Some of these results are doubtful; see the notes after them.", "structure": {"origin_choice": 2, "cell": {"a": 3.738, "c": 6.193}, "sites": [["Li", "2c", 0.25, 0.25, 0.3494], ["Be", "2a", 0.75, 0.25, 0], ["As", "2c", 0.25, 0.25, 0.7776]], "relaxed_in": "r²SCAN", "starting_structure": "a measured one from the Crystallography Open Database"}, "values": {"net_doping_per_cm3": [1e+18, 1e+19, 1e+20, 1e+21], "seebeck_coefficient_microvolt_per_K": {"300 K": [-403, -212, -68, -67], "600 K": [-504, -310, -150, -113], "900 K": [-603, -408, -239, -149]}, "seebeck_coefficient_with_scattering_by_density_of_states_microvolt_per_K": {"300 K": [-355, -170, -39, 11], "600 K": [-441, -247, -73, 15], "900 K": [-498, -301, -117, -8]}, "seebeck_coefficient_by_axis_microvolt_per_K": {"a": {"300 K": [-403, -212, -68, -65], "600 K": [-503, -308, -148, -110], "900 K": [-599, -404, -235, -145]}, "c": {"300 K": [-410, -220, -74, -95], "600 K": [-529, -336, -188, -148], "900 K": [-663, -469, -303, -183]}}, "conductivity_over_relaxation_time_1e18_per_ohm_m_s": {"300 K": [0.086, 0.85, 7.9, 53], "600 K": [0.08, 0.79, 7.3, 52], "900 K": [0.07, 0.7, 6.5, 51]}, "conductivity_over_relaxation_time_by_axis_1e18_per_ohm_m_s": {"a": {"300 K": [0.12, 1.2, 11, 73], "600 K": [0.11, 1.1, 10, 71], "900 K": [0.099, 0.99, 9.2, 69]}, "c": {"300 K": [0.011, 0.11, 1.1, 14], "600 K": [0.011, 0.11, 1.2, 14], "900 K": [0.012, 0.12, 1.3, 15]}}, "undoped_seebeck_coefficient_microvolt_per_K": {"900 K": 10}, "undoped_seebeck_coefficient_with_scattering_by_density_of_states_microvolt_per_K": {"900 K": -414}, "undoped_seebeck_coefficient_by_axis_microvolt_per_K": {"a": {"900 K": -28}, "c": {"900 K": 377}}, "undoped_conductivity_over_relaxation_time_1e18_per_ohm_m_s": {"900 K": 0.0023}, "undoped_conductivity_over_relaxation_time_by_axis_1e18_per_ohm_m_s": {"a": {"900 K": 0.0031}, "c": {"900 K": 0.00065}}, "undoped_carriers_of_each_sign_per_cm3": {"900 K": 1.6e+16}, "fermi_level_above_the_conduction_band_bottom_eV": {"300 K": [-0.06, 0.01, 0.15, 0.39], "600 K": [-0.17, -0.04, 0.12, 0.36], "900 K": [-0.32, -0.14, 0.07, 0.33]}, "conductivity_mass_in_electron_masses": {"300 K": [0.33, 0.33, 0.36, 0.53], "600 K": [0.35, 0.35, 0.38, 0.54], "900 K": [0.4, 0.4, 0.43, 0.56]}, "seebeck_mass_in_electron_masses": {"300 K": [0.5, 0.5, 0.5, 2.3], "600 K": [0.54, 0.55, 0.66, 2.1], "900 K": [0.78, 0.8, 0.96, 2.0]}, "highest_power_factor_over_relaxation_time_1e10_W_per_m_K2_s": {"300 K": 24, "600 K": 67, "900 K": 110}, "doping_at_that_power_factor_per_cm3": {"300 K": 1e+21, "600 K": 1e+21, "900 K": 1e+21}, "seebeck_coefficient_at_that_power_factor_microvolt_per_K": {"300 K": -67, "600 K": -113, "900 K": -149}, "with_a_coefficient_of_at_least_100_microvolt_per_K": {"highest_power_factor_over_relaxation_time_1e10_W_per_m_K2_s": {"300 K": 4.4}, "doping_at_that_power_factor_per_cm3": {"300 K": 3e+19}, "seebeck_coefficient_at_that_power_factor_microvolt_per_K": {"300 K": -139}}, "gap_of_these_bands_eV": 1.33}, "ground_state": {"method": "r²SCAN", "program": "dft", "energy_above_hull_meV_per_atom": 0, "magnetic_order": "none"}, "notes_on_the_results": {"notes": ["The bands have a gap of 1.33 eV, against a gap of 1.42 eV without spin–orbit coupling.", "Within 0.3 eV of their bottom, the conduction bands have minima at Z (one valley) and at a point near k = (0.43, 0.43, 0.02) (4 valleys, 0.29 eV higher). Here k is in the reciprocal axes of the conventional cell. Valleys with a barrier of under 15 meV between them count as one.", "The undoped values hang on the gap, and the coefficient above all on the assumption that electrons and holes have the same relaxation time. At 900 K the two sets disagree even in its sign, so the bands alone don't settle it. At 900 K they hold only for a perfect crystal, since a real one's defects can outnumber so few carriers. At 300 and 600 K the gap is too wide for the sums to give them.", "The highest power factor is sought among the dopings of 10¹⁷ to 10²¹ per cm³ that give the coefficient the carriers' own sign, and leave the Fermi level within 0.5 eV of the gap. At 300, 600 and 900 K it is still rising at one of those limits. At 300 K its coefficient is under 100 μV/K in size, so the carriers' own conduction of heat would leave a poor thermoelectric.", "The remaining notes are on the crystal's structure and ground state.", "Learned potentials relaxed some other structures of this formula and put them higher, and DFT didn't calculate them, so one may still be lower."]}, "run_times": {"this_property": ["r²SCAN+SOC single point with band energies (6 atoms, 100 k-points, bands at 50 k-points): 10 s on 4 vCPUs (AMD EPYC).", "r²SCAN+SOC single point with band energies, 3 runs (6 atoms, 100 k-points): from 6 s (bands at 68 k-points) to 10 s (bands at 118 k-points) on 16 vCPUs (AMD EPYC), summing to 25 s.", "BoltzTraP2, band interpolation and Boltzmann transport (6 atoms, 7 bands, 360 irreducible k-points): 16 s on 4 vCPUs (Intel Xeon).", "BoltzTraP2, band interpolation and search for valleys (6 atoms, 7 bands, 360 irreducible k-points): 16 s on 4 vCPUs (Intel Xeon).", "Together these used 9.5 vCPU-minutes."]}}